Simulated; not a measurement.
{"formula": "AlSb", "space_group": "F-43m", "property": "the gap and the moments in a hybrid functional", "method": {"name": "a hybrid functional, starting from the crystal as relaxed in r²SCAN+rVV10", "program": "dft", "settings": {"hybrid": "PBE0"}, "run_in": "PBE0", "as_run": ["The DFT code calculated the crystal as relaxed in r²SCAN+rVV10, with no atom moved, in PBE0, which has 25% exact exchange at every range, with the rest of exchange and correlation from PBE."], "in_general": "Bands and any moments are made self-consistent in the hybrid from the ground state's magnetic order, with atoms held and without spin–orbit coupling. The less a crystal screens, the more exact exchange it needs. In our tests against 125 nonmagnetic solids' measured gaps, HSE06 was mostly nearer where PBE0 gave under 5 eV, which averaged 0.5 too wide. PBE0 was nearer above. Beyond 6.5 eV both fell short. The DFT code gives the levels and the moments, and our own scripts find the band edges among them."}, "notes": ["The DFT code calculated the crystal as relaxed in r²SCAN+rVV10, with no atom moved, in PBE0, which has 25% exact exchange at every range, with the rest of exchange and correlation from PBE."], "values": {"band_gap_by_PBE0_in_eV": 2.39}, "structure": {"cell": {"a": 6.159}, "sites": [["Al", "4a", 0, 0, 0], ["Sb", "4c", 0.25, 0.25, 0.25]], "relaxed_in": "r²SCAN+rVV10", "starting_structure": "a measured one from the Crystallography Open Database"}, "notes_on_the_results": {"notes": ["Band gap (PBE0): 2.39 eV, indirect, from Γ to a point near k = (0.89, 0, 0). The least direct gap is 2.93 eV, at Γ. r²SCAN+rVV10's own gap is 1.44 eV, and its least direct gap is 2.09 eV. Here k is in the reciprocal axes of the conventional cell."]}, "run_times": {"this_calculation": ["PBE0 single point with band energies (2 atoms, 6×6×6 k-mesh, bands at 3 k-points): 7 s on 16 vCPUs (Intel Xeon)."]}}